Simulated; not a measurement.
{"title": "Ligand's decomposition on a metal, on bare Mo(110): first Et is adsorbed alone; and in this step it breaks at its C–H bond", "sort": "ligand's decomposition on a metal", "process": "Steps of this sort occur in chemical vapour and atomic layer deposition. These molecules and this surface are one of many combinations that were calculated for comparison, and need not be a working process.", "equation": "Et* → CH₂=CH₂* + H*", "notation": "A star marks what is bound to the surface.", "surface": "bare Mo(110), carrying the product of C₂H₆ → Et* + H", "molecules": ["C₂H₆, ethane"], "series": [{"series": "on several surfaces: first Et is adsorbed alone; and in this step it breaks at its C–H bond", "what_changes": "the surface", "here": "bare Mo(110)"}, {"series": "on bare Mo(110): first L is adsorbed alone; and in this step it breaks at its C–H bond", "what_changes": "the ligand L", "here": "Et"}], "method": {"slab": "The slab was cut from the bulk crystal, with 4 atomic layers. The lowest 2 are held at the bulk's places. The cell has r²SCAN+rVV10's own lattice constants. For this record DFT relaxed all but the 32 held atoms of the slab's 71 (Mo₆₄C₂H₅), in a periodic cell of 10.89 by 10.89 Å at 109° (1.12 nm²) that is 22.5 Å high.", "dft": "Plane-wave PAW DFT in our DFT code, with a cutoff of 510 eV (around which the plane waves fade out), a 3×3 mesh of k-points centred on Γ, Gaussian smearing of 0.2 eV and a dipole correction. Structures were converged on r²SCAN+rVV10's own forces, to 0.03 eV/Å unless a doubt says otherwise, by our optimiser, in which a learned potential only chooses the next point. Each energy is then a single point with a search for lower electronic states, magnetic ones included. The values in rev-vdW-DF2 and RPBE are such single points on r²SCAN+rVV10's structures, and not those methods' own minima or saddles. RPBE has no dispersion term, so can put a state that dispersion binds, as it does a large adsorbed molecule, far too high.", "search": "Paths were searched with the potential PET-MAD (PET-MAD-S 1.6, learned from r²SCAN without spin), with D3(BJ) added. From 9 choices of reacting atoms it relaxed 197 poses with the bonds half made, tried to climb from 9 of them to saddles, and drove the bonds from 20 other starts, and found 23 paths, repeats included. The choices were of these sorts: with the ligand's H brought to a Mo atom bonded to two C and ten Mo; with the ligand's H brought to a Mo atom bonded to ten Mo; with the ligand's H brought to a Mo atom bonded to one C and ten Mo. A second learned potential made 131 further searches for saddles. 5 of the lowest paths were then tried in DFT. The record gives one that runs downhill from the gas if there is one, and otherwise the lowest, preferring those without side reactions. Each saddle has a negative curvature in DFT, and was followed down on both sides. A lower path, or another reaction altogether, may exist.", "zero_point_terms": "They are harmonic, from the vibrations of 11 atoms at and around the reacting bonds, with all the others held. Each is for r²SCAN+rVV10's own states, and needn't suit a method whose value is between others.", "warnings": "The optimiser's points go through the program's interface for dynamics, which can warn of a trajectory's energy whenever the search jumps to an unrelated structure. A real change of electronic state at a given structure shows against its single point, and is then listed as a doubt."}, "known_errors": ["This sort of step passed our check against measurements. Against 3 measured barriers to breaking a C–H bond of an alkyl or of formate, on Cu and Al, with zero-point terms added, r²SCAN+rVV10 was off by 0.17 eV on average (16% of their mean size), and too low in each. On the same structures the error was 0.20 eV (19%) in rev-vdW-DF2, 0.23 eV (22%) in RPBE. Of 2 differences over 0.3 eV between those cases, r²SCAN+rVV10 had the right sign in 2, and was off by 0.21 eV (30%) on average. One reference rests on a desorption peak with an assumed prefactor, and no other bond or metal was checked.", "In 97 random steps of this kind, searched with one potential, a second search with twice the tries found a path more than 0.1 eV lower, or one with no barrier, in 16, where barriers averaged 0.9 eV. Three slower ones hadn't ended, and neither search can find a mechanism that wasn't among its routes.", "On our structures, mostly of non-metals, VASP's single points repeated 133 of r²SCAN+rVV10's barriers to 0.008 eV on average (1% of their mean size), and 159 reaction energies to 0.012 eV (1%). A finer k-mesh moved such values by under 0.01 eV on average (under 1%), and by 0.17 eV at most.", "Energies are electronic ones, extrapolated to no smearing, with no zero-point, thermal or entropy terms and no spin–orbit coupling. They hold for this slab and coverage, and the slab's size wasn't varied for this case."], "reacting_bonds": {"site_and_mechanism": "with the ligand's H brought to a Mo atom bonded to ten Mo", "bonds_to_break": ["C66–H69"], "pairs_that_the_search_drew_together": ["H69–Mo51"], "bonds_free_to_break_or_stay": ["C65–Mo49", "C65–Mo52", "C65–Mo64", "C66–Mo52"]}, "outcome": "One saddle was found on the path.", "values": [{"quantity": "barrier", "definition": "The energy of the saddle less that of the surface before the step.", "eV": {"r²SCAN+rVV10": 0.32, "rev-vdW-DF2": 0.29, "RPBE": 0.33}, "agreement": "The slab's 2 methods with dispersion span 0.03 eV, or 9% of r²SCAN+rVV10's value.", "zero_point_term_to_add_eV": {"r²SCAN+rVV10": -0.13}}, {"quantity": "reverse barrier", "definition": "The energy of the saddle less that of the path's end.", "eV": {"r²SCAN+rVV10": 0.37, "rev-vdW-DF2": 0.34, "RPBE": 0.32}, "agreement": "The slab's 2 methods with dispersion span 0.03 eV, or 8% of r²SCAN+rVV10's value.", "zero_point_term_to_add_eV": {"r²SCAN+rVV10": -0.02}}, {"quantity": "reaction energy", "definition": "The energy of the path's end less that of the surface before the step. It's negative where the step releases energy. The product is the minimum in which this path ends, and may not be the lowest.", "eV": {"r²SCAN+rVV10": -0.06, "rev-vdW-DF2": -0.05, "RPBE": 0.01}, "agreement": "The slab's 2 methods with dispersion agree on the sign, and span 0.01 eV.", "zero_point_term_to_add_eV": {"r²SCAN+rVV10": -0.11}}, {"quantity": "reaction energy to the lowest product found", "definition": "The same equation's energy, to the lowest product of a separate search over sites and conformers, which a learned potential proposed and DFT relaxed. No path to that product was calculated. This case's series take this value. Its route or site, before it relaxed: with the ligand's H brought to a Mo atom bonded to one C and ten Mo. In it C65 is bonded to H68, H67, C66, Mo53, Mo52 and Mo49; C66 is bonded to H69, H71, C65, Mo52 and Mo56; H70 is bonded to Mo64, Mo63 and Mo52.", "eV": {"r²SCAN+rVV10": -0.64, "rev-vdW-DF2": -0.57, "RPBE": -0.44}, "agreement": "The slab's 2 methods with dispersion agree on the sign, and span 0.07 eV, or 11% of r²SCAN+rVV10's value. RPBE, without dispersion, has the same sign as r²SCAN+rVV10."}], "rate_constants": {"about": "log₁₀ of rates in s⁻¹ over one saddle at one site, by harmonic transition-state theory. Each takes its method's energies, and r²SCAN+rVV10's quantum vibrations of the atoms that the zero-point terms cover, with those under 50 cm⁻¹ raised to that. The spread is that of the methods with dispersion. It isn't the whole error, since tunnelling, other paths, anharmonic motion and the other atoms' entropy are left out. None is given where a barrier is too low for the theory, or from a molecule that the method binds by under 3kT. They haven't been checked against measurements, and aren't rates of growth or etching.", "tables": [{"of": "From the surface before the step over the saddle.", "rates": [{"celsius": 100, "log10_per_second": {"r²SCAN+rVV10": 10.3, "rev-vdW-DF2": 10.6, "RPBE": 10.0}, "spread_in_decades": 0.3}, {"celsius": 200, "log10_per_second": {"r²SCAN+rVV10": 10.9, "rev-vdW-DF2": 11.1, "RPBE": 10.7}, "spread_in_decades": 0.2}, {"celsius": 300, "log10_per_second": {"r²SCAN+rVV10": 11.3, "rev-vdW-DF2": 11.5, "RPBE": 11.1}, "spread_in_decades": 0.2}, {"celsius": 400, "log10_per_second": {"r²SCAN+rVV10": 11.6, "rev-vdW-DF2": 11.8, "RPBE": 11.5}, "spread_in_decades": 0.2}]}, {"of": "Backwards from the path's end over the saddle.", "rates": [{"celsius": 100, "log10_per_second": {"r²SCAN+rVV10": 8.1, "rev-vdW-DF2": 8.5, "RPBE": 8.8}, "spread_in_decades": 0.4}, {"celsius": 200, "log10_per_second": {"r²SCAN+rVV10": 9.2, "rev-vdW-DF2": 9.5, "RPBE": 9.7}, "spread_in_decades": 0.3}, {"celsius": 300, "log10_per_second": {"r²SCAN+rVV10": 9.9, "rev-vdW-DF2": 10.2, "RPBE": 10.4}, "spread_in_decades": 0.3}, {"celsius": 400, "log10_per_second": {"r²SCAN+rVV10": 10.4, "rev-vdW-DF2": 10.7, "RPBE": 10.8}, "spread_in_decades": 0.3}]}]}, "states": {"about": "All of these are r²SCAN+rVV10's, unless a key names another method. An atom's number is its place in the cell, and a bonded neighbour is any atom within about 1.3 times the sum of the covalent radii, which at a saddle can be a mere contact. Energies count from the surface before the step, with any arriving gas far away. An imaginary wavenumber is from DFT's curvature along a direction that the optimiser's model gave, so its size is a lower limit. Stiff vibrations are the harmonic ones above 1300 cm⁻¹, of the atoms around the reacting bonds alone. A d band's centre is taken from 10 eV below the Fermi level to 5 eV above. The dipole is the whole cell's, and is positive where its positive end is on top.", "in_order": [{"state": "the surface before the step", "is": "a minimum", "energy_eV": 0.0, "lengths_Å": {"C66–H69": 1.15, "H69–Mo51": 2.97, "C65–Mo49": 2.47, "C65–Mo52": 2.25, "C65–Mo64": 2.47, "C66–Mo52": 2.52}, "bonded_neighbours_Å": {"Mo49": "H67 2.17, C65 2.47, 10 Mo at 2.66 to 3.16", "Mo51": "10 Mo at 2.62 to 3.18", "Mo52": "H69 2.04, C65 2.25, C66 2.52, 10 Mo at 2.72 to 3.16", "Mo64": "H68 2.17, C65 2.47, 10 Mo at 2.66 to 3.16", "C65": "H67 1.12, H68 1.12, C66 1.52, Mo52 2.25, Mo49 2.47, Mo64 2.47", "C66": "H70 1.09, H71 1.09, H69 1.15, C65 1.52, Mo52 2.52", "H69": "C66 1.15, Mo52 2.04"}, "bader_charges_e": {"Mo49": 0.1, "Mo51": -0.06, "Mo52": 0.26, "Mo64": 0.1, "C65": -0.46, "C66": -0.03, "H69": -0.07}, "work_function_eV": 4.16, "d_band_centres_from_the_fermi_level_eV": {"Mo49": -0.42, "Mo51": -0.35, "Mo52": -0.47, "Mo64": -0.42}, "dipole_e_Å": 0.42}, {"state": "the path's start", "is": "a minimum", "energy_eV": 0.0, "lengths_Å": {"C66–H69": 1.15, "H69–Mo51": 2.97, "C65–Mo49": 2.47, "C65–Mo52": 2.25, "C65–Mo64": 2.47, "C66–Mo52": 2.52}}, {"state": "the saddle", "is": "a saddle", "energy_eV": 0.32, "lengths_Å": {"C66–H69": 1.6, "H69–Mo51": 2.41, "C65–Mo49": 2.51, "C65–Mo52": 2.25, "C65–Mo64": 2.51, "C66–Mo52": 2.32}, "imaginary_wavenumber_per_cm": 945, "stiff_vibrations_per_cm": [1311, 1448, 1715, 2672, 2720, 3095, 3178], "bonded_neighbours_Å": {"Mo49": "C65 2.51, 10 Mo at 2.66 to 3.16", "Mo51": "10 Mo at 2.63 to 3.17", "Mo52": "H69 1.80, C65 2.25, C66 2.32, 10 Mo at 2.73 to 3.16", "Mo64": "C65 2.51, 10 Mo at 2.66 to 3.16", "C65": "H67 1.12, H68 1.12, C66 1.46, Mo52 2.25, Mo64 2.51, Mo49 2.51", "C66": "H70 1.09, H71 1.09, C65 1.46, Mo52 2.32", "H69": "Mo52 1.80"}, "bader_charges_e": {"Mo49": 0.08, "Mo51": 0.01, "Mo52": 0.36, "Mo64": 0.08, "C65": -0.41, "C66": -0.13, "H69": -0.22}, "work_function_eV": 4.22, "dipole_e_Å": 0.39}, {"state": "the path's end", "is": "a minimum", "energy_eV": -0.06, "lengths_Å": {"C66–H69": 2.45, "H69–Mo51": 1.98, "C65–Mo49": 2.45, "C65–Mo52": 2.28, "C65–Mo64": 2.45, "C66–Mo52": 2.23}, "stiff_vibrations_per_cm": [1320, 1446, 2605, 2653, 3104, 3193], "bonded_neighbours_Å": {"Mo49": "H67 2.14, C65 2.45, 10 Mo at 2.66 to 3.14", "Mo51": "H69 1.98, 10 Mo at 2.64 to 3.22", "Mo52": "H69 1.90, C66 2.23, C65 2.28, 10 Mo at 2.75 to 3.22", "Mo64": "H68 2.14, C65 2.45, 10 Mo at 2.66 to 3.14", "C65": "H68 1.13, H67 1.13, C66 1.45, Mo52 2.28, Mo49 2.45, Mo64 2.45", "C66": "H71 1.08, H70 1.08, C65 1.45, Mo52 2.23", "H69": "Mo52 1.90, Mo56 1.98, Mo51 1.98"}, "bader_charges_e": {"Mo49": 0.09, "Mo51": 0.07, "Mo52": 0.49, "Mo64": 0.09, "C65": -0.43, "C66": -0.19, "H69": -0.45}, "work_function_eV": 4.37, "dipole_e_Å": 0.29, "other_bonds_since_the_reactants": "Mo56–H69 formed"}]}, "structures": {"about": "Positions in Å of the reacting groups and the atoms that hold them, with the vacuum along +z. The slab is periodic in its plane, so two bonded atoms may be printed a cell apart. The minima and saddles are r²SCAN+rVV10's.", "the path's start": "Mo49 3.61 5.13 12.62; Mo51 5.45 -0.02 12.56; Mo52 4.53 2.57 12.69; Mo56 7.28 2.57 12.56; Mo64 1.82 2.59 12.62; C65 3.32 3.43 14.39; C66 4.37 2.69 15.20; H67 3.31 4.52 14.67; H68 2.29 3.08 14.67; H69 5.16 2.13 14.59; H70 3.94 1.90 15.81; H71 4.97 3.37 15.81", "the saddle": "Mo49 3.61 5.12 12.62; Mo51 5.46 -0.03 12.58; Mo52 4.55 2.56 12.70; Mo56 7.29 2.56 12.58; Mo64 1.82 2.59 12.62; C65 3.37 3.39 14.43; C66 4.46 2.62 15.01; H67 3.40 4.48 14.70; H68 2.35 3.00 14.70; H69 5.51 1.88 14.06; H70 4.18 1.70 15.52; H71 5.23 3.19 15.52", "the path's end": "Mo49 3.61 5.13 12.61; Mo51 5.45 -0.05 12.59; Mo52 4.55 2.56 12.79; Mo56 7.31 2.58 12.59; Mo64 1.81 2.59 12.61; C65 3.22 3.50 14.39; C66 4.30 2.74 15.00; H67 3.24 4.60 14.64; H68 2.19 3.12 14.64; H69 5.95 1.57 13.62; H70 4.05 1.79 15.47; H71 5.10 3.29 15.47"}, "run_times": ["search for the lowest product with the learned potential PET-MAD and D3(BJ), 2 runs (71 to 72 atoms): 235 to 281 s each on 16 vCPUs (AMD EPYC).", "first guesses at the step's saddles with the learned potential PET-MAD and D3(BJ), 2 runs (71 to 72 atoms): 257 to 328 s each on 16 vCPUs (AMD EPYC).", "relaxations with a learned potential, and not DFT, 2 runs (71 atoms): 24 to 32 s each on one shared H100.", "checks of the proposed structures with the learned potential PET-MAD and D3(BJ), 3 runs (71 to 72 atoms): 20 to 105 s each on 8 vCPUs (AMD EPYC).", "r²SCAN+rVV10 relaxation in our DFT code, with the learned potential PET-MAD choosing the steps, 10 runs (64 to 71 atoms): 86 to 613 s each on 16 vCPUs (AMD EPYC, AMD EPYC 9755, Intel Xeon).", "r²SCAN+rVV10 single point in our DFT code, with a search for lower electronic states, 13 runs (64 to 71 atoms): 380 to 1,105 s each on 16 vCPUs (AMD EPYC, AMD EPYC 9755, Intel Xeon).", "r²SCAN+rVV10 relaxation of a molecule in our DFT code, with the learned potential PET-MAD choosing the steps (8 atoms): 16 s on 8 vCPUs (AMD EPYC).", "r²SCAN+rVV10 single point of a molecule in our DFT code, with a search for lower electronic states (8 atoms): 13 s on 8 vCPUs (AMD EPYC).", "search for the step's paths with the learned potential PET-MAD and D3(BJ) (71 atoms): 1,132 s on 16 vCPUs (AMD EPYC).", "searches for saddles and their ends with a learned potential, and not DFT, 3 runs (71 atoms): 2 to 199 s each on one shared H100.", "turning groups about their bonds, with no energies: 2 s on 4 vCPUs (AMD EPYC).", "r²SCAN+rVV10 search for saddles and their ends in our DFT code, with the learned potential PET-MAD choosing the steps (71 atoms): 4,129 s on 16 vCPUs (Intel Xeon).", "rev-vdW-DF2 single point in our DFT code, with a search for lower electronic states, 2 runs (71 atoms): 332 to 358 s each on 16 vCPUs (AMD EPYC, Intel Xeon).", "RPBE single point in our DFT code, with a search for lower electronic states, 2 runs (71 atoms): 280 to 684 s each on 16 vCPUs (AMD EPYC, Intel Xeon).", "rev-vdW-DF2 single points on 2 structures in our DFT code, with a search for lower electronic states (71 atoms): 750 s on 16 vCPUs (AMD EPYC).", "RPBE single points on 2 structures in our DFT code, with a search for lower electronic states (71 atoms): 547 s on 16 vCPUs (AMD EPYC).", "r²SCAN+rVV10 force constants by finite differences in our DFT code, 3 runs (71 atoms): 1,859 to 4,229 s each on 16 vCPUs (AMD EPYC, Intel Xeon)."]}